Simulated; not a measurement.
{"material": "NiAl(110) on SiC(11−20) (4H structure)", "family": "metal films on covalent crystals", "design": {"metal": "NiAl(110)", "substrate": "4H-SiC(11-20)"}, "interface": "NiAl(110) on SiC(11−20) (4H structure)", "metal_structure": "caesium chloride", "model": "A clean film on a clean face, at 0 K. It is strained to a common cell with at least six of its atoms to a layer, and never to a smaller one or a multiple of that, even where the two lattices match, so it usually meets the face at many different sites. The work of adhesion is the work to part them, or twice the metal's surface energy if that is less. The contact angle follows from it by the Young–Dupré equation.", "method": "r²SCAN+rVV10 with PAW at 450 eV, in the DFT code. The learned potential PET-MAD searched for the face's reconstruction and the film's placing, and DFT relaxed the lowest that it found, with the ceramic's lower half held and the film's outer layers rigid. There is no dipole correction. Each material's crystal and surface energy, and an insulator's band edges, were calculated once beforehand, and aren't among this design's timed runs.", "check_against_measurements": {"summary": "This method failed its check. The work of adhesion was compared with published wetting, mostly read at second hand. Nearly all is of liquid drops, whose works were divided by 0.78, the median ratio of the liquids' measured tensions to the calculated surface energies. On 27 pairs, changes were 0.65 J/m² off, where 0.45 was allowed and predicting none gives 0.61, and the values were 0.7 J/m² too high on average, perhaps because the measured faces were oxidised. Changes of metal on one crystal were 0.44 off, against 0.70, and changes of crystal 0.92, against 0.36. The angle was not scored, and the height and the barrier are unchecked. Only six of the listed crystals were compared, and no film of Sb, Bi or a compound.", "properties": {}}, "known_limit": "The work to part is the strained film's, while the metal's surface energy is the unstrained one. The contact angle, the cap on the work of adhesion and any interface energy therefore mix the two, and may be biased where the strain changes the film's area by over 5%, as it does in this cell. The size of that bias wasn't calculated.", "warnings": ["The film is perfectly ordered, and none of its elements is let gather at a face. Its contact angle is only formal."], "work_of_adhesion_J_per_m2": 2.41, "work_to_part_J_per_m2": 2.41, "work_to_part_before_sides_relax_J_per_m2": 3.46, "work_to_part_by_PET_MAD_J_per_m2": 1.9, "given_back_as_sides_relax_J_per_m2": {"film": 0.45, "ceramic": 0.6}, "contact_angle_degrees": 78, "metal_surface_energy_J_per_m2": 2.0, "ceramic_surface_energy_mean_of_both_faces_J_per_m2": 3.26, "first_layer_above_highest_ceramic_atom_angstrom": 1.94, "first_layer_to_nearest_ceramic_atom": {"Al–Si": {"least_angstrom": 2.46, "mean_angstrom": 2.66, "film_atoms": 10, "film_atoms_near_the_least": 7, "near_means_within_angstrom": 0.35}, "Al–C": {"least_angstrom": 2.06, "mean_angstrom": 2.54, "film_atoms": 10, "film_atoms_near_the_least": 4, "near_means_within_angstrom": 0.35}, "Ni–Si": {"least_angstrom": 2.25, "mean_angstrom": 2.49, "film_atoms": 10, "film_atoms_near_the_least": 7, "near_means_within_angstrom": 0.35}, "Ni–C": {"least_angstrom": 2.03, "mean_angstrom": 2.49, "film_atoms": 10, "film_atoms_near_the_least": 6, "near_means_within_angstrom": 0.35}}, "in_the_top_angstrom_of_a_cell_of_the_bare_face": "4 C and 4 Si", "area_angstrom2": 107.2, "film_principal_strains": [-0.0035, -0.068], "angle_as_laid_between_film_shortest_in_plane_bond_and_face_shortest_repeat_degrees": 56.5, "k_mesh": [5, 2, 1], "electron_barrier_with_HSE06_edges_eV": 1.46, "ceramic_HSE06_gap_on_its_mesh_eV": 3.14, "barrier_range_over_the_middle_atoms_eV": 0.26, "barrier_definition": "The bulk's HSE06 conduction edge, lined up on the electrostatic potential at the slab's middle atoms, less the slab's r²SCAN+rVV10 Fermi level. The range is the span of those atoms' line-ups. That span is between single sites of a thin, relaxed slab, and isn't the mean's error. In 173 test designs the innermost atoms alone moved the mean by at most about 0.25 eV.", "bulk_HSE06_and_r2SCAN_edges_seconds_on_16_CPUs": 20, "crystals": ["SiC is indexed in P63mc, with a = 3.075 Å, c = 10.067 Å, as DFT relaxed it. It started from the Materials Project's entry mp-11714, which PET-MAD relaxed first.", "NiAl is indexed in Pm-3m, with a = 2.857 Å, as DFT relaxed it. It started from the Crystallography Open Database's entry 9008802, which PET-MAD relaxed first."], "structure_relaxed_by_PET_MAD": {"cell_angstrom": [[5.326, 0.0, 0.0], [0.0, 20.133, 0.0], [0.0, 0.0, 26.961]], "elements": ["Si", "Si", "Si", "Si", "Si", "Si", "Si", "Si", "C", "C", "C", "C", "C", "C", "C", "C", "Si", "Si", "Si", "Si", "Si", "Si", "Si", "Si", "C", "C", "C", "C", "C", "C", "C", "C", "Si", "Si", "Si", "Si", "Si", "Si", "Si", "Si", "C", "C", "C", "C", "C", "C", "C", "C", "Si", "Si", "Si", "Si", "Si", "Si", "C", "C", "C", "C", "C", "C", "Si", "Si", "C", "C", "Si", "Si", "Si", "Si", "Si", "Si", "Si", "Si", "C", "C", "C", "C", "C", "C", "C", "C", "Si", "Si", "Si", "Si", "C", "C", "C", "C", "Si", "Si", "Si", "Si", "C", "C", "C", "C", "Al", "Al", "Al", "Al", "Al", "Al", "Al", "Al", "Al", "Al", "Ni", "Ni", "Ni", "Ni", "Ni", "Ni", "Ni", "Ni", "Ni", "Ni", "Al", "Al", "Al", "Al", "Al", "Al", "Al", "Al", "Al", "Al", "Ni", "Ni", "Ni", "Ni", "Ni", "Ni", "Ni", "Ni", "Ni", "Ni", "Al", "Al", "Al", "Al", "Al", "Al", "Al", "Al", "Al", "Al", "Ni", "Ni", "Ni", "Ni", "Ni", "Ni", "Ni", "Ni", "Ni", "Ni", "Al", "Al", "Al", "Al", "Al", "Al", "Al", "Al", "Al", "Al", "Ni", "Ni", "Ni", "Ni", "Ni", "Ni", "Ni", "Ni", "Ni", "Ni"], "positions_angstrom": [[2.496, 9.962, 5.727], [2.496, 20.029, 5.727], [2.832, 4.929, 5.728], [2.832, 14.996, 5.728], [4.251, 7.463, 5.771], [4.251, 17.53, 5.771], [1.077, 2.43, 5.772], [1.077, 12.497, 5.772], [2.67, 8.221, 5.5], [2.67, 18.287, 5.5], [2.658, 3.188, 5.5], [2.658, 13.254, 5.5], [4.407, 5.729, 5.589], [4.407, 15.796, 5.589], [0.92, 0.696, 5.589], [0.92, 10.763, 5.589], [5.321, 10.085, 7.027], [5.321, 0.018, 7.027], [0.006, 5.052, 7.027], [0.006, 15.118, 7.027], [1.783, 7.565, 6.996], [1.783, 17.632, 6.996], [3.544, 2.532, 6.996], [3.544, 12.598, 6.996], [0.022, 8.208, 7.049], [0.022, 18.274, 7.049], [5.305, 3.175, 7.049], [5.305, 13.241, 7.049], [1.762, 5.681, 7.034], [1.762, 15.748, 7.034], [3.565, 0.648, 7.034], [3.565, 10.714, 7.034], [2.663, 10.066, 8.603], [2.663, -0.0, 8.603], [2.663, 5.033, 8.603], [2.663, 15.1, 8.603], [4.438, 7.549, 8.603], [4.438, 17.616, 8.603], [0.888, 2.516, 8.603], [0.888, 12.583, 8.603], [2.663, 8.18, 8.603], [2.663, 18.246, 8.603], [2.663, 3.146, 8.603], [2.663, 13.213, 8.603], [4.438, 5.656, 8.603], [4.438, 15.723, 8.603], [0.888, 0.623, 8.603], [0.888, 10.69, 8.603], [-0.006, 10.073, 10.142], [0.012, 0.003, 10.128], [-0.01, 5.031, 10.133], [0.006, 15.1, 10.132], [1.764, 7.544, 10.129], [1.783, 17.616, 10.142], [-0.008, 8.184, 10.145], [0.012, 18.245, 10.14], [-0.003, 3.148, 10.166], [-0.002, 13.214, 10.138], [1.764, 5.652, 10.142], [1.779, 15.728, 10.141], [3.547, 2.51, 10.153], [3.555, 12.578, 10.115], [3.566, 0.622, 10.119], [3.541, 10.686, 10.147], [2.637, 10.073, 11.713], [2.697, -0.014, 11.67], [2.647, 5.001, 11.693], [2.674, 15.115, 11.693], [4.414, 7.56, 11.687], [4.459, 17.605, 11.7], [0.884, 2.531, 11.748], [0.898, 12.585, 11.678], [2.643, 8.185, 11.689], [2.703, 18.241, 11.672], [2.657, 3.136, 11.714], [2.65, 13.238, 11.62], [4.388, 5.68, 11.651], [4.443, 15.718, 11.684], [0.948, 0.653, 11.646], [0.879, 10.705, 11.692], [5.273, 10.081, 13.201], [5.34, 20.064, 13.056], [-0.064, 5.081, 13.153], [0.084, 15.055, 13.126], [-0.05, 8.196, 13.227], [0.066, 18.234, 13.152], [5.292, 3.197, 13.286], [5.362, 13.198, 13.228], [1.691, 7.459, 13.112], [1.824, 17.663, 13.226], [3.566, 2.444, 13.238], [3.571, 12.627, 13.091], [1.72, 5.614, 13.19], [1.814, 15.721, 13.233], [3.645, 0.606, 13.102], [3.516, 10.745, 13.21], [3.937, 28.397, 14.942], [3.908, 24.396, 15.348], [3.802, 20.302, 15.1], [3.889, 16.314, 15.247], [3.714, 32.471, 15.552], [6.558, 28.517, 15.362], [6.632, 24.336, 15.085], [6.557, 20.354, 15.295], [6.589, 16.213, 15.302], [6.433, 32.455, 14.882], [5.263, 30.522, 15.461], [5.169, 26.321, 15.285], [5.309, 22.39, 15.214], [5.219, 18.273, 15.197], [5.129, 14.278, 15.26], [2.626, 30.446, 15.053], [2.486, 26.448, 15.036], [2.626, 22.437, 15.375], [2.524, 18.265, 15.376], [2.61, 14.28, 14.706], [3.864, 30.414, 17.37], [3.866, 26.396, 17.319], [3.916, 22.374, 17.365], [3.903, 18.333, 17.357], [3.865, 14.325, 17.352], [6.575, 30.413, 17.384], [6.55, 26.403, 17.311], [6.553, 22.358, 17.366], [6.53, 18.348, 17.371], [6.569, 14.294, 17.269], [5.186, 28.402, 17.258], [5.243, 24.39, 17.364], [5.193, 20.359, 17.283], [5.229, 16.311, 17.358], [5.241, 32.451, 17.31], [2.573, 28.397, 17.357], [2.546, 24.385, 17.368], [2.571, 20.348, 17.295], [2.556, 16.331, 17.379], [2.515, 32.417, 17.507], [3.884, 28.409, 19.44], [3.884, 24.383, 19.44], [3.884, 20.356, 19.44], [3.884, 16.329, 19.44], [3.884, 32.436, 19.44], [6.547, 28.409, 19.44], [6.547, 24.383, 19.44], [6.547, 20.356, 19.44], [6.547, 16.329, 19.44], [6.547, 32.436, 19.44], [5.216, 30.423, 19.44], [5.216, 26.396, 19.44], [5.216, 22.369, 19.44], [5.216, 18.343, 19.44], [5.216, 14.316, 19.44], [2.553, 30.423, 19.44], [2.553, 26.396, 19.44], [2.553, 22.369, 19.44], [2.553, 18.343, 19.44], [2.553, 14.316, 19.44], [3.884, 30.423, 21.461], [3.884, 26.396, 21.461], [3.884, 22.369, 21.461], [3.884, 18.343, 21.461], [3.884, 14.316, 21.461], [6.547, 30.423, 21.461], [6.547, 26.396, 21.461], [6.547, 22.369, 21.461], [6.547, 18.343, 21.461], [6.547, 14.316, 21.461], [5.216, 28.409, 21.461], [5.216, 24.383, 21.461], [5.216, 20.356, 21.461], [5.216, 16.329, 21.461], [5.216, 32.436, 21.461], [2.553, 28.409, 21.461], [2.553, 24.383, 21.461], [2.553, 20.356, 21.461], [2.553, 16.329, 21.461], [2.553, 32.436, 21.461]]}, "structure_relaxed_by_DFT": {"cell_angstrom": [[5.326, 0.0, 0.0], [0.0, 20.133, 0.0], [0.0, 0.0, 26.961]], "elements": ["Si", "Si", "Si", "Si", "Si", "Si", "Si", "Si", "C", "C", "C", "C", "C", "C", "C", "C", "Si", "Si", "Si", "Si", "Si", "Si", "Si", "Si", "C", "C", "C", "C", "C", "C", "C", "C", "Si", "Si", "Si", "Si", "Si", "Si", "Si", "Si", "C", "C", "C", "C", "C", "C", "C", "C", "Si", "Si", "Si", "Si", "Si", "Si", "C", "C", "C", "C", "C", "C", "Si", "Si", "C", "C", "Si", "Si", "Si", "Si", "Si", "Si", "Si", "Si", "C", "C", "C", "C", "C", "C", "C", "C", "Si", "Si", "Si", "Si", "C", "C", "C", "C", "Si", "Si", "Si", "Si", "C", "C", "C", "C", "Al", "Al", "Al", "Al", "Al", "Al", "Al", "Al", "Al", "Al", "Ni", "Ni", "Ni", "Ni", "Ni", "Ni", "Ni", "Ni", "Ni", "Ni", "Al", "Al", "Al", "Al", "Al", "Al", "Al", "Al", "Al", "Al", "Ni", "Ni", "Ni", "Ni", "Ni", "Ni", "Ni", "Ni", "Ni", "Ni", "Al", "Al", "Al", "Al", "Al", "Al", "Al", "Al", "Al", "Al", "Ni", "Ni", "Ni", "Ni", "Ni", "Ni", "Ni", "Ni", "Ni", "Ni", "Al", "Al", "Al", "Al", "Al", "Al", "Al", "Al", "Al", "Al", "Ni", "Ni", "Ni", "Ni", "Ni", "Ni", "Ni", "Ni", "Ni", "Ni"], "positions_angstrom": [[2.496, 9.962, 5.727], [2.496, 20.029, 5.727], [2.832, 4.929, 5.728], [2.832, 14.996, 5.728], [4.251, 7.463, 5.771], [4.251, 17.53, 5.771], [1.077, 2.43, 5.772], [1.077, 12.497, 5.772], [2.67, 8.221, 5.5], [2.67, 18.287, 5.5], [2.658, 3.188, 5.5], [2.658, 13.254, 5.5], [4.407, 5.729, 5.589], [4.407, 15.796, 5.589], [0.92, 0.696, 5.589], [0.92, 10.763, 5.589], [5.321, 10.085, 7.027], [5.321, 0.018, 7.027], [0.006, 5.052, 7.027], [0.006, 15.118, 7.027], [1.783, 7.565, 6.996], [1.783, 17.632, 6.996], [3.544, 2.532, 6.996], [3.544, 12.598, 6.996], [0.022, 8.208, 7.049], [0.022, 18.274, 7.049], [5.305, 3.175, 7.049], [5.305, 13.241, 7.049], [1.762, 5.681, 7.034], [1.762, 15.748, 7.034], [3.565, 0.648, 7.034], [3.565, 10.714, 7.034], [2.663, 10.066, 8.603], [2.663, -0.0, 8.603], [2.663, 5.033, 8.603], [2.663, 15.1, 8.603], [4.438, 7.549, 8.603], [4.438, 17.616, 8.603], [0.888, 2.516, 8.603], [0.888, 12.583, 8.603], [2.663, 8.18, 8.603], [2.663, 18.246, 8.603], [2.663, 3.146, 8.603], [2.663, 13.213, 8.603], [4.438, 5.656, 8.603], [4.438, 15.723, 8.603], [0.888, 0.623, 8.603], [0.888, 10.69, 8.603], [-0.001, 10.074, 10.144], [0.01, 0.004, 10.126], [-0.012, 5.031, 10.133], [0.001, 15.1, 10.128], [1.769, 7.551, 10.124], [1.778, 17.619, 10.137], [-0.003, 8.187, 10.143], [0.011, 18.25, 10.13], [-0.006, 3.15, 10.159], [-0.001, 13.215, 10.138], [1.76, 5.658, 10.135], [1.771, 15.731, 10.136], [3.546, 2.513, 10.149], [3.554, 12.583, 10.114], [3.567, 0.626, 10.116], [3.549, 10.693, 10.142], [2.644, 10.084, 11.703], [2.692, -0.018, 11.659], [2.65, 5.006, 11.677], [2.667, 15.113, 11.685], [4.413, 7.554, 11.679], [4.443, 17.606, 11.674], [0.89, 2.528, 11.729], [0.908, 12.586, 11.675], [2.654, 8.198, 11.666], [2.695, 18.242, 11.658], [2.654, 3.141, 11.702], [2.653, 13.242, 11.617], [4.39, 5.681, 11.647], [4.429, 15.723, 11.665], [0.944, 0.651, 11.639], [0.888, 10.708, 11.682], [5.287, 10.096, 13.203], [5.337, 20.069, 13.067], [-0.055, 5.069, 13.15], [0.075, 15.071, 13.108], [-0.038, 8.21, 13.212], [0.067, 18.239, 13.097], [5.283, 3.193, 13.246], [5.358, 13.213, 13.201], [1.696, 7.476, 13.08], [1.807, 17.652, 13.212], [3.568, 2.454, 13.228], [3.567, 12.654, 13.108], [1.713, 5.641, 13.151], [1.805, 15.72, 13.218], [3.627, 0.611, 13.096], [3.537, 10.762, 13.19], [3.941, 28.387, 14.948], [3.911, 24.407, 15.343], [3.828, 20.304, 15.099], [3.907, 16.289, 15.24], [3.73, 32.438, 15.547], [6.565, 28.506, 15.329], [6.637, 24.354, 15.162], [6.562, 20.366, 15.268], [6.588, 16.2, 15.284], [6.444, 32.446, 14.906], [5.26, 30.51, 15.436], [5.181, 26.332, 15.237], [5.319, 22.403, 15.153], [5.238, 18.256, 15.12], [5.139, 14.247, 15.19], [2.638, 30.424, 14.981], [2.485, 26.448, 14.965], [2.65, 22.438, 15.349], [2.532, 18.253, 15.328], [2.585, 14.266, 14.813], [3.87, 30.404, 17.34], [3.873, 26.398, 17.269], [3.929, 22.366, 17.334], [3.911, 18.338, 17.307], [3.874, 14.324, 17.293], [6.579, 30.406, 17.347], [6.561, 26.403, 17.265], [6.56, 22.354, 17.325], [6.543, 18.358, 17.327], [6.57, 14.289, 17.212], [5.189, 28.395, 17.21], [5.247, 24.389, 17.358], [5.203, 20.358, 17.246], [5.239, 16.329, 17.363], [5.246, 32.435, 17.305], [2.581, 28.401, 17.297], [2.562, 24.374, 17.38], [2.582, 20.356, 17.224], [2.566, 16.341, 17.344], [2.515, 32.412, 17.481], [3.892, 28.404, 19.411], [3.892, 24.378, 19.411], [3.892, 20.351, 19.411], [3.892, 16.324, 19.411], [3.892, 32.431, 19.411], [6.554, 28.404, 19.411], [6.554, 24.378, 19.411], [6.554, 20.351, 19.411], [6.554, 16.324, 19.411], [6.554, 32.431, 19.411], [5.223, 30.418, 19.411], [5.223, 26.391, 19.411], [5.223, 22.364, 19.411], [5.223, 18.338, 19.411], [5.223, 14.311, 19.411], [2.56, 30.418, 19.411], [2.56, 26.391, 19.411], [2.56, 22.364, 19.411], [2.56, 18.338, 19.411], [2.56, 14.311, 19.411], [3.892, 30.418, 21.431], [3.892, 26.391, 21.431], [3.892, 22.364, 21.431], [3.892, 18.338, 21.431], [3.892, 14.311, 21.431], [6.554, 30.418, 21.431], [6.554, 26.391, 21.431], [6.554, 22.364, 21.431], [6.554, 18.338, 21.431], [6.554, 14.311, 21.431], [5.223, 28.404, 21.431], [5.223, 24.378, 21.431], [5.223, 20.351, 21.431], [5.223, 16.324, 21.431], [5.223, 32.431, 21.431], [2.56, 28.404, 21.431], [2.56, 24.378, 21.431], [2.56, 20.351, 21.431], [2.56, 16.324, 21.431], [2.56, 32.431, 21.431]]}, "run_times": ["search of a film's placings with PET-MAD (176 atoms): 160 s on 16 vCPUs (AMD EPYC).", "r²SCAN+rVV10 relaxation of a slab, 5 runs (80 to 176 atoms): 96 to 979 s each on 16 vCPUs (Intel Xeon).", "r²SCAN+rVV10 levels of a slab (176 atoms): 164 s on 16 vCPUs (AMD EPYC)."]}